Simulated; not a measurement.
{"formula": "V2CoAl", "space_group": "I4/mmm", "property": "magnetocrystalline anisotropy and orbital moments", "method": {"name": "r²SCAN with spin–orbit coupling, in the projected form, by second variation, summed by tetrahedra", "program": "dft", "known_error": "On 20 ferromagnetic metals in our tests, given their measured structures and orders, it had the measured easy direction for 16 and the anisotropy constant within a factor of two for 10, but another order can reverse its sign. r²SCAN has no unique form for spins that can tilt. On 60 random magnets with small cells, in the DFT code but with smearing, older PAW data and coarser k-meshes, the spin–orbit part in its multicollinear form, which we trust less, differed from the projected form's by a median of 21%, and had the other sign for 6. In the projected form, second variation came within 10% of self-consistent runs for 56 of the 58 of those that had both."}, "notes": ["The anisotropy is for 0 K, and includes the dipolar energy. We haven't tested the orbital moments against measurements.", "An element's sites are numbered as they come in the structure.", "The remaining notes are on the crystal's structure and ground state.", "r²SCAN puts the magnetic metals Cr, Fe and Co too low in energy beside many of their compounds, so one that has been made can seem unstable, most of all where that element is among its competing phases.", "r²SCAN can give a metal moments that are too large, or that the real one lacks, and can choose the wrong order."], "caution": "Some of these results are doubtful; see the notes after them.", "values": {"anisotropy_constant_MJ_per_m3": 0.012, "anisotropy_energy_meV_per_magnetic_atom": 0.0037, "easy_axis": "c", "direction_is_clear_of_the_k_point_error": false, "spin_magnetisation_T": 0.19, "orbital_moments_μB": {"spins along c": {"V1": -0.006, "V2": 0.002, "Co": 0.036}, "spins along a": {"V1": -0.003, "V2": 0.004, "Co": 0.031}}}, "structure": {"cell": {"a": 4.059, "c": 12.262}, "sites": [["V", "4c", 0, 0.5, 0], ["V", "4e", 0, 0, 0.1284], ["Co", "4d", 0, 0.5, 0.25], ["Al", "4e", 0, 0, 0.3597]], "relaxed_in": "r²SCAN", "starting_structure": "a calculated one from the Alexandria database"}, "ground_state": {"method": "r²SCAN", "program": "dft", "energy_above_hull_meV_per_atom": 55, "magnetic_order": "ferromagnetic"}, "notes_on_the_results": {"notes": ["Spin–orbit coupling is added to the collinear state by second variation. In r²SCAN the spin moments within atomic spheres are V1 −0.07, Co 1.00 μB.", "The easy axis comes out as c. Spins at right angles to it, along a, cost 0.0037 meV per magnetic atom more, so K = 0.0116 MJ/m³, to within about 0.0152 from the k-points and how they are summed. K is too near its error, so which direction is easier isn't settled.", "In meV per magnetic atom, the energy along a less that along c is made of +0.0202 from spin–orbit coupling in second variation with smearing, −0.0096 from removing the smearing and −0.0070 from the dipolar fields between the atoms (without a sample's shape). Half the change in each element's spin–orbit energy is V +0.0194, Co +0.0000, Al +0.0005. That splits what two elements cause together equally between them, and would add up to the first part if second order were exact.", "Orbital moments are means over a site's atoms, projected on orthogonalised (Löwdin) atomic orbitals, in second variation, and positive where parallel to the atom's spin.", "The anisotropy field 2|K|/M would be 0.158 T and the hardness 0.65, but no field, magnetic hardness or energy product is given as a value, since K's sign isn't settled.", "The dipolar part is summed over the spin density of the run without spin–orbit coupling. It leaves out each atom's field on itself, taking an atom to be all the points that lie nearest to it. With touching spheres as the atoms, it would be −0.0065 meV per magnetic atom, in place of −0.0070.", "In its projected form, r²SCAN sees the spin density only along the direction that is being tested, so a tilt of the spins away from that direction has no exchange field.", "The finest k-mesh has 3,888 points. The directions' energies are summed on it by tetrahedra, which have no smearing but converge more slowly with the k-mesh. The density, the spin and orbital moments and the elements' shares have a Gaussian smearing of 0.1 eV. The PAW data and the cutoff, of 561 eV, are the defaults of the DFT code."]}, "run_times": {"this_property": ["r²SCAN single point (8 atoms, 486 k-points, spin-polarised): 28 s on 4 vCPUs (Intel Xeon).", "NumPy and SciPy, dipolar sum over the spin density: 5 s on 4 vCPUs (Intel Xeon).", "r²SCAN single point with force-theorem magnetic anisotropy, continued from the converged state (8 atoms, 486 k-points, 3,888-point k-mesh for the non-self-consistent bands, spin-polarised): 6.1 min on 4 vCPUs (Intel Xeon).", "Together these used 27 vCPU-minutes."]}}